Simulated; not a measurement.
{"formula": "CaCO3", "space_group": "R-3c", "property": "relaxed structure and ground state", "method": {"name": "PBEsol", "program": "dft", "in_general": "The crystal is relaxed with density functional theory in a plane-wave PAW code, using PBEsol, a GGA functional, with spin. DFT starts from a learned potential's guess (PET-MAD or PET-OMat) where that lies near the starting structure, and from the starting structure too where the guess goes far. A few collinear magnetic orders are tried wherever a moment survives, and the relaxation keeps the starting symmetry unless such an order lowers it. All this is at 0 K, for perfectly ordered crystals, without zero-point energy, spin–orbit coupling, a Hubbard U or long-range dispersion forces."}, "structure": {"cell": {"a": 4.994, "c": 16.881}, "sites": [["Ca", "6b", 0, 0, 0], ["C", "6a", 0, 0, 0.25], ["O", "18e", 0.2584, 0, 0.25]], "relaxed_in": "PBEsol", "starting_structure": "a measured one from the Crystallography Open Database", "before_relaxation": {"space_group": "R-3c", "cell": {"a": 4.988, "c": 17.061}, "sites": [["Ca", "6b", 0, 0, 0], ["C", "6a", 0, 0, 0.25], ["O", "18e", 0.2567, 0, 0.25]]}}, "values": {"volume_Å3_per_atom": 12.15, "density_g_per_cm3": 2.74, "formation_energy_eV_per_atom": -2.346, "band_gap_eV": 5.05, "least_direct_gap_eV": 5.15, "magnetic_order": "none"}, "measured": ["Measured at 297 K: a = 4.988 Å and c = 17.061 Å (Markgraf and Reeder, American Mineralogist 70, 590, 1985; COD 9000965). The relaxed volume is 0.8% smaller. In the measured cell, the relaxed fractional coordinates put every atom within 0.01 Å of its measured place."], "notes_on_the_results": {"notes": ["Relaxed CaCO₃: space group R-3c, 10 atoms in the primitive cell, 12.15 Å³ per atom, 2.74 g/cm³", "Neighbours: Ca has 6 O at 2.35 Å [CaO₆ octahedron]. C has 3 O at 1.29 Å. O has 1 C at 1.29 Å and 2 Ca at 2.35 Å.", "Formation energy: −2.346 eV per atom, from fcc Ca (space group Fm-3m), graphite (space group P6_3/mmc) and O₂ molecules.", "Magnetism: no moments survive from a start with parallel spins.", "Band gap (PBEsol): 5.05 eV, indirect, from the zone-boundary point k = (0, 0.5, 1) to a point near k = (0, 0, 1.2). The least direct gap is 5.15 eV, at the zone-boundary point k = (0, 0.5, 1). Here k is in the reciprocal axes of the conventional cell."]}, "run_times": {"this_calculation": ["PBEsol single point, 2 runs (10 atoms): 3 s (320 k-points) and 4 s (108 k-points, spin-polarised) on 4 vCPUs (AMD EPYC).", "PBEsol relaxation (10 atoms, 108 k-points, 4 steps): 4 s on 4 vCPUs (AMD EPYC).", "PBEsol single point with band energies, 2 runs (10 atoms, 108 k-points): 2 s (bands at 12 k-points) and 3 s (bands at 68 k-points) on 4 vCPUs (AMD EPYC).", "Together these used 64 vCPU-seconds."]}}